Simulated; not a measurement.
{"formula": "AgIn4Ga2", "space_group": "Cc", "property": "Bader charges", "method": {"name": "r²SCAN, with Bader's analysis of the density", "program": "our DFT code", "known_error": "In our tests on over 100 crystals, our DFT code's and VASP's mean charges of an element differed by 0.01 e in the median, and by about 0.3 e at most, in perchlorates, where our DFT code's match a calculation with all the electrons."}, "notes": ["Sites are numbered by element in the order of the structure's list, and are given only where an element's atoms differ by 0.05 e or more.", "A Bader charge is not an oxidation state: in a salt it's usually smaller, and in an alloy it also counts how the atoms share the space.", "Our own script averages the atoms' charges, and gives any maximum of the density on a bond between two like atoms of a non-metal or metalloid to those atoms.", "Electrons between the atoms, as in an electride, count as an atom's unless the density has a maximum there."], "caution": "The crystal's structure or ground state is in some doubt; see the notes after the results.", "values": {"mean_charges_e": {"Ag": -0.54, "In": 0.25, "Ga": -0.22}, "charges_of_unlike_sites_e": {"In1": 0.3, "In2": 0.25, "In3": 0.2, "In4": 0.24}, "mean_basin_volumes_Å3": {"Ag": 22.6, "In": 25.4, "Ga": 21.5}}, "structure": {"cell": {"a": 8.815, "b": 15.285, "c": 6.562, "beta": 130.88}, "sites": [["Ag", "4a", 0, 0.1241, 0], ["In", "4a", 0.1025, 0.0444, 0.7238], ["In", "4a", 0.1195, 0.4431, 0.0982], ["In", "4a", 0.392, 0.2945, 0.779], ["In", "4a", 0.3489, 0.2221, 0.213], ["Ga", "4a", 0.2892, 0.123, 0.5452], ["Ga", "4a", 0.54, 0.1211, 0.0798]], "relaxed_in": "r²SCAN", "starting_structure": "a calculated one from the Alexandria database"}, "ground_state": {"method": "r²SCAN", "program": "our DFT code", "energy_above_hull_meV_per_atom": 66, "magnetic_order": "none"}, "notes_on_the_results": {"notes": ["The remaining notes are on the crystal's structure and ground state.", "The crystal's relaxation moved far from the starting structure."]}, "run_times": {"this_property": ["Our DFT code, r²SCAN single point with Bader charges (14 atoms, 288 k-points): 36 s on 16 vCPUs (AMD EPYC)."]}}